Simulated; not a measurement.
{"formula": "Tl5Rh2Cl12", "space_group": "C2/m", "property": "electric field gradients and quadrupole couplings", "method": {"name": "r²SCAN+rVV10", "program": "dft", "known_error": "In our tests on 74 crystals, none a known magnet or with a U, 83 quadrupole couplings lay typically 10% from the measured ones, but small ones can be far off, and in four salts with nearly degenerate d orbitals Fe's Mössbauer splittings were mostly 1.6 to 3 times too large."}, "notes": ["The gradients are for atoms at rest. Vzz is the tensor's principal value of largest size. A coupling is the size of eQVzz/h, for the isotope's tabulated quadrupole moment Q (Stone, IAEA, INDC(NDS)-0833, 2021). A site's number counts its element's sites in the structure's order.", "Spin–orbit coupling is left out, which can move the gradients at and beside Tl. In our tests it moved some heavy elements' by next to nothing, and Bi's in Bi₂Se₃ by over half.", "We haven't compared a gradient at Tl1, Tl2 and Tl3 with measurement, so the known error doesn't cover it.", "The gradients are those of the magnetic state, whose order, uneven filling of the orbitals or slight distortion can give a site a gradient or an asymmetry that the structure's symmetry forbids. Where it makes a site's atoms differ, the largest is given. An NQR line leaves out the hyperfine field of that order, which would split it.", "The remaining notes are on the crystal's structure and ground state.", "The crystal's structure is within 0.1 Å of space group Immm.", "Without a U, r²SCAN+rVV10 can turn an insulating oxide or halide with moments into a metal.", "r²SCAN+rVV10 can give a metal moments that are too large, or that the real one lacks, and can choose the wrong order."], "caution": "The crystal's structure or ground state is in some doubt; see the notes after the results.", "structure": {"cell": {"a": 17.502, "b": 7.309, "c": 8.66, "beta": 119.58}, "sites": [["Tl", "2a", 0, 0, 0], ["Tl", "4i", 0.2641, 0, 0.0086], ["Tl", "4i", 0.2667, 0, 0.5259], ["Rh", "4h", 0, 0.2568, 0.5], ["Cl", "4i", -0.0001, 0, 0.675], ["Cl", "4i", 0.5001, 0, 0.3171], ["Cl", "8j", 0.1529, 0.2519, 0.6528], ["Cl", "8j", 0.1282, 0.2453, 0.1271]], "relaxed_in": "r²SCAN+rVV10", "starting_structure": "a calculated one from the Alexandria database"}, "values": {"sites": {"Tl1": {"Vzz_1e21_V_per_m2": 25.9, "asymmetry": 0.24}, "Tl2": {"Vzz_1e21_V_per_m2": -6.14, "asymmetry": 0.43}, "Tl3": {"Vzz_1e21_V_per_m2": -6.14, "asymmetry": 0.46}, "Rh": {"Vzz_1e21_V_per_m2": -7.45, "asymmetry": 0.14}, "Cl1": {"Vzz_1e21_V_per_m2": -20.4, "asymmetry": 0.24, "Vzz_axis": "at 90° to its shortest bond (to Rh)", "isotope": "35Cl", "quadrupole_coupling_size_MHz": 40.2, "highest_NQR_line_MHz": 20.3}, "Cl2": {"Vzz_1e21_V_per_m2": -19.3, "asymmetry": 0.37, "Vzz_axis": "at 90° to its shortest bond (to Rh)", "isotope": "35Cl", "quadrupole_coupling_size_MHz": 38.2, "highest_NQR_line_MHz": 19.5}, "Cl3": {"Vzz_1e21_V_per_m2": 17.0, "asymmetry": 0.22, "Vzz_axis": "towards a neighbouring Rh", "isotope": "35Cl", "quadrupole_coupling_size_MHz": 33.6, "highest_NQR_line_MHz": 16.9}, "Cl4": {"Vzz_1e21_V_per_m2": 13.2, "asymmetry": 0.37, "Vzz_axis": "towards a neighbouring Tl", "isotope": "35Cl", "quadrupole_coupling_size_MHz": 26.0, "highest_NQR_line_MHz": 13.3}}}, "ground_state": {"method": "r²SCAN+rVV10", "program": "dft", "energy_above_hull_meV_per_atom": 84, "magnetic_order": "antiferromagnetic", "kind_of_order_is_decided_in_this_method": false}, "notes_on_the_results": {"notes": ["By Löwdin's projections, Cl1's p orbital along the axis of Vzz holds 1.96 electrons, and the two across it 1.66 each on average; Cl2's p orbital along the axis of Vzz holds 1.94 electrons, and the two across it 1.66 each on average; Cl3's p orbital along the axis of Vzz holds 1.61 electrons, and the two across it 1.87 each on average. These counts move charge from anions to cations, so they compare only between sites with like neighbours, and to about 0.03 electron. In our tests such counts followed large changes of a gradient, but not always those of about 10%.", "At Tl1, Tl2, Tl3 and Rh, a coarser mesh of k-points may change the gradient by up to a quarter, or by 0.04 × 10²¹ V/m² where it is small.", "The remaining notes are on the crystal's structure and ground state.", "The crystal's relaxation moved far from the starting structure.", "The magnetic order is undecided, since the lowest states are too close to rank with confidence."]}, "run_times": {"this_property": ["r²SCAN+rVV10 single point with electric field gradients, 2 runs (38 atoms, spin-polarised): 2.4 min (60 k-points) and 3.0 min (108 k-points) on 16 vCPUs (Intel Xeon).", "r²SCAN+rVV10 single point (38 atoms, 120 k-points, spin-polarised): 6.0 min on 16 vCPUs (Intel Xeon).", "Together these used 3.0 vCPU-hours."]}}